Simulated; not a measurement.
{"step": "Cu(Me-amd)* → Cu* + Me-amd*", "covered_by": "C2H5*, 9 in the cell, or 6.2 a nm²", "abbreviations": {"Me-amd": "N,N'-dimethylacetamidinate, C4H9N2"}, "face": "θ-CuAl₂(001)", "about": "Part of a network of reactions for the thermal atomic layer deposition of CuAl2 on itself. The slab was cut from the crystal at rev-vdW-DF2's lattice (a = 6.044, c = 4.870 Å), and is 7.1 Å thick, with its lowest 55% of atoms held and Al outermost. In rev-vdW-DF2 it had the lowest surface energy of 29 endings of 9 low-index faces that aren't polar, each in its smallest cell, at chemical potentials midway between those of the film's equilibria with its two neighbouring solids. In rev-vdW-DF2's tests of this slab with Cl, CO and an adatom, a finer k-mesh than the energies' moved an energy of adsorption by up to 0.07 eV (5.8%), a wider cell (where the site was the same) by 0.02 eV (1.8%), and more held layers by 0.10 eV (8.0%), where the percentages are of those energies' mean size. The film is taken to be this form of the crystal, though it may grow in another, or be amorphous.", "method": "Plane-wave PAW DFT in our DFT code. rev-vdW-DF2 made the structures and vibrations, from starts that learned potentials proposed, and r²SCAN+rVV10, optB88-vdW and RPBE are single points on those structures. optB88-vdW is close kin to rev-vdW-DF2, so their agreement shows little. RPBE has no dispersion, so it binds large fragments too weakly, to the slab and to each other. A star marks what is adsorbed. Energies are electronic, with no zero-point energy unless they say so. PET-MAD ran with D3 dispersion. The slab is Al64Cu24, with its lowest 48 atoms held, in a cell of 1.46 nm² by 25 Å, with a dipole correction. Its k-mesh is 3×3 for structures and 3×3 for energies, which are extrapolated from a Gaussian smearing of 0.2 eV. Each energy had a search for lower electronic states. rev-vdW-DF2's also tested for a magnet, and the other methods have spin only where it found one. In a bond or a structure the slab's atoms are marked (s) and the layer's (l), and z is from the slab's highest atom under the layer alone. Atoms count as bonded within 1.22 times the sum of their covalent radii plus 0.1 Å, and hollows of different stacking aren't told apart. Wavenumbers are with the slab held still, so by the reduced mass the stretch of a bond to one of its atoms is too low, by up to about half where that atom is much the lighter. The layer is held still too, so the stretch of a heavy atom's bond to one of its light atoms can be several times too low. The layer's copies are spectators, and whatever the equation names is added to them. Every structure has that same count, which stay whole on the slab but are arranged anew, and its energy is taken against the layer alone, as its own search arranged it, which needn't be the lowest way. What is added can squeeze the spectators into the rest of a small cell, which can cost more than on a wide face at this coverage. Only a metal atom that is added, bare or in a complex, may bond to spectators, and not if one of its ligands is their like. Any other bond to one counts as another species, and so as another step. Whether such a layer would form, or last at a process's temperature, isn't tested here. Each reactant and product is at its lowest found, in a cell of its own with the whole layer. But Cu(Me-amd)* was sought by landing the free molecule, so a lower form may lie behind a barrier. A path may pass through such a form, and the values still count from the given one.", "the_layer_alone_in_rev-vdW-DF2": {"copies_by_their_bonds": {"C to 1 Al": 9}, "it_rebuilds_the_face": "It moves atoms of the slab by up to about 0.8 Å."}, "search": "The learned potential PET-MAD began 32 scans, tried tops in 112 further arrangements of the spectators, and refined the lowest. A further search put DFT's top on the clean face among the spectators. Another search began from a low pose of Cu(Me-amd)* that DFT had relaxed. DFT tried only the lowest few paths, and a lower one may exist. Moves between sites, of the spectators too, are taken to be faster than the step.", "known_errors": ["Against 15 barriers of small molecules on Ru, Rh, Ir and NiAl, derived from measurements (three are those of functionals that match molecular beams, one of them RPBE), the mean absolute error was 0.41 eV (46% of the mean size) in rev-vdW-DF2, 0.50 (55%) in r²SCAN+rVV10, 0.35 (39%) in optB88-vdW and 0.16 (18%) in RPBE. On average rev-vdW-DF2 put the 7 from the gas 0.56 eV (77%) too low, the 5 splittings on the surface 0.29 eV (31%) too low and the 3 recombinations 0.28 eV (22%) too high. In rev-vdW-DF2, 29 differences between them of over 0.2 eV (0.87 on average) were 58% off, and 86% had the right sign. So rev-vdW-DF2 missed our pass mark (0.2 eV and 25%, with differences under 50% off and 85% right in sign). RPBE met it. Trends between faces are barely tested. No measured case had a halogen, a precursor or a large ligand, or was on Mo or a silicide.", "In all 26 whole reactions that were checked against tabulated enthalpies (of metal halides, carbonyls and RuO₄), all four methods put the way from the gaseous precursor to the film too far uphill, by a mean 1.6 to 1.9 eV a molecule (47% to 57% of the mean size). Their spread doesn't show this error, and how it's shared among the steps is unknown.", "That check is of clean faces. Among spectators only two values were checked, water's binding among O on Ru and CO's barrier to burning among O on Rh (with 0.44 of a layer, against the measured 0.5), and the mean absolute error was 0.18 eV (20% of the mean size) in rev-vdW-DF2, 0.33 (37%) in r²SCAN+rVV10, 0.18 (21%) in optB88-vdW and 0.27 (30%) in RPBE. These are too few for a pass.", "A lower arrangement may exist. A fragment that is no step's reactant has seldom had such a start.", "Of 161 random states and tops on covered faces, a search twice as long from another seed found one lower by over 0.1 eV for 29 (18%), by 1.12 eV at most, and only a higher one for 25. It found one for 1 of the 2 that had none.", "In 14 random cases with no spin in the narrower cells, VASP's r²SCAN+rVV10 gave the saddles' heights over their two ends within 0.008 eV of this program's on average (1.0% of their mean size), and 0.04 eV at worst."], "outcome": "The top is a saddle that was converged on DFT's forces, with a negative curvature along its mode. DFT relaxations from its two sides gave the structures before and after it. Those could stop at 0.05 eV/Å, so either may be a shelf and no true minimum.", "top_above_the_reactants_eV": {"covered": {"rev-vdW-DF2": 0.38, "r²SCAN+rVV10": 0.42, "optB88-vdW": 0.39, "RPBE": 0.49, "range": "0.11 eV, 26% of their mean size (0.04 eV without RPBE)"}, "clean": {"rev-vdW-DF2": 0.27, "r²SCAN+rVV10": 0.35, "optB88-vdW": 0.21, "RPBE": 0.42}}, "top_above_the_free_molecule_eV": {"covered": {"rev-vdW-DF2": -2.15, "r²SCAN+rVV10": -2.89, "optB88-vdW": -2.31, "RPBE": 0.62, "range": "3.51 eV, 176% of their mean size (0.74 eV without RPBE)", "signs": "differ, but only by RPBE's"}, "clean": {"rev-vdW-DF2": -4.16, "r²SCAN+rVV10": -4.48, "optB88-vdW": -4.27, "RPBE": -2.99}}, "rise_of_the_top_from_the_clean_face_eV": {"rev-vdW-DF2": 2.01, "r²SCAN+rVV10": 1.59, "optB88-vdW": 1.96, "RPBE": 3.61, "range": "2.02 eV, 88% of their mean size (0.42 eV without RPBE)", "signs": "agree"}, "entrance": "PET-MAD pressed the molecule through the layer onto the slab and lifted it off in several ways, and DFT relaxed only the highest point of the lowest one or two, with the height of its centre held and springs that keep its bonds from stretching far, which can raise it. A point whose layer then moved by over 0.8 Å is passed over, so the easiest way in may be lower. It lay 4.8 Å from the slab, and at -0.56 eV against the free molecule in rev-vdW-DF2. So no clear barrier over the gas was seen, but the potential may hide one further in. The layer moved by up to 0.4 Å in that relaxation, so a point further in may lie higher.", "rates": {"about": "By transition-state theory, at kT/h over the highest in free energy of the top and the two sides, with no tunnelling, diffusion or count of equivalent paths. Where two fragments meet, a constant is per site, and is to be multiplied by both coverages. The adsorbate's atoms vibrate harmonically on a rigid slab, with imaginary modes and those under 50 cm⁻¹ raised to that, which understates the entropy of what is loosely bound. They leave out the layer's own vibrations and the entropy of its arrangements. The products apart have no energy here, so no rise to them is counted.", "°C": [200, 300, 400], "forward": {"rev-vdW-DF2_zero_point_change_to_the_top_eV": 0.02, "rev-vdW-DF2_prefactor_over_the_top_at_300_°C_per_s": "4.3e+11", "log10_rate_constant_per_s": {"rev-vdW-DF2": [7.5, 8.2, 8.7], "r²SCAN+rVV10": [7.0, 7.8, 8.3], "optB88-vdW": [7.3, 8.0, 8.6], "RPBE": [6.3, 7.2, 7.8], "range": [1.2, 1.0, 0.9], "range_without_RPBE": [0.5, 0.4, 0.4]}}, "from_the_gas": {"about": "Of an ideal gas that is trapped at every collision, and then either leaves or takes this step, on 15 sites a nm². It assumes a free way to where the path begins, which may be a ready hole in the layer, so the real chance may be orders of magnitude lower.", "collisions_per_site_and_s_at_10_Pa": [6600.0, 6000.0, 5600.0], "log10_chance_per_collision_if_the_way_in_is_free": {"rev-vdW-DF2": [0.0, 0.0, 0.0], "r²SCAN+rVV10": [0.0, 0.0, 0.0], "optB88-vdW": [0.0, 0.0, 0.0], "RPBE": [-17.6, -16.1, -15.0], "range": [17.6, 16.1, 15.0], "range_without_RPBE": [0.0, 0.0, 0.0]}}}, "in_rev-vdW-DF2": {"apart": {"Cu(Me-amd)*": "Cu to 4 Al and 1 Cu; N to 1 Al", "Cu*": "Cu to 7 Al and 2 Cu"}, "along_the_path": {"before": {"eV_against_the_top_on_the_structures_mesh": -0.03, "parting_Cu1–N6_Å": 2.22, "bonded": "Cu to 4 Al and 2 Cu; N to 1 Al (×2)"}, "top": {"eV_against_the_top_on_the_structures_mesh": 0.0, "parting_Cu1–N6_Å": 2.49, "bonded": "Cu to 4 Al and 2 Cu; N to 1 Al (×2)"}, "after": {"eV_against_the_top_on_the_structures_mesh": -0.76, "parting_Cu1–N6_Å": 3.98, "bonded": "Cu to 7 Al and 2 Cu; N to 1 Al (×2)"}}, "at_the_top": {"bonds_to_the_slab_Å": {"Cu1–Al(s)": [2.4, 2.43, 2.52, 2.53], "Cu1–Cu(s)": [2.41, 2.5], "N6–Al(s)": [1.99], "N12–Al(s)": [1.96]}, "own_bonds_Å": {"C2–N6": 1.46, "N6–C7": 1.35, "C7–C8": 1.51, "C7–N12": 1.33, "N12–C13": 1.46}, "bader_charge_e": -1.86, "bader_charges_e": {"Cu1": -0.95, "C2": 0.31, "N6": -1.35, "C7": 1.01, "C8": 0.01, "N12": -1.38, "C13": 0.31}, "work_function_eV": {"the_layer_alone": 4.26, "with_it": 3.76}, "wavenumbers_cm-1": "126 136 158 163 173 185 193 205 230 241 261 298 322 341 404 488 540 570 616 823 976 1002 1034 1088 1099 1114 1146 1155 1345 1372 1380 1408 1413 1430 1437 1443 1453 1474 1510 2947 2951 2968 3017 3019 3038 3040 3055 3105", "to_the_nearest_spectators_Å": ["H3–H(l) 2.14", "C7–H(l) 2.29", "N12–H(l) 2.42"], "structure_Å": "Cu1 0.00 0.00 -0.54; C2 0.05 1.98 1.90; H3 -0.43 2.65 1.17; H4 0.39 2.59 2.75; H5 -0.72 1.28 2.23; N6 1.16 1.30 1.24; C7 1.94 0.56 2.06; C8 1.61 0.52 3.53; H9 1.95 1.46 4.01; H10 2.10 -0.31 4.05; H11 0.53 0.44 3.70; N12 3.01 -0.08 1.59; C13 3.85 -0.75 2.58; H14 4.77 -1.07 2.08; H15 3.37 -1.65 2.99; H16 4.14 -0.08 3.40; Al(s) -0.23 -0.10 -2.93; Cu(s) -1.22 1.99 -1.45; Cu(s) 1.85 -1.14 -1.60; Al(s) 0.23 -2.46 -0.03; Al(s) 1.63 1.93 -0.59; Al(s) -2.39 0.03 -0.11; Al(s) 3.69 -0.29 -0.24; H(l) -0.43 4.67 1.88; H(l) 3.55 2.14 2.45; H(l) 5.04 1.25 1.61"}}, "notes": ["In RPBE the reactant lies above the free molecule at this structure, so barriers and rates from that state mean little there."], "doubts": ["Some of these results are doubtful; see the notes after them."], "notes_on_the_results": {"doubts": ["Cu(Me-amd)*, with the layer, moves an atom of the slab by about 1.27 Å, so it doesn't simply lie on the face as that was cut.", "In rev-vdW-DF2 1 of 5 starts of Cu(Me-amd)* on the clean face didn't stay as they were. The lowest of those became Cu* + Me-amd*, 0.28 eV below the given state, which may be short-lived.", "Cu*, with the layer, moves an atom of the slab by about 1.55 Å, so it doesn't simply lie on the face as that was cut.", "Cu* has an atom of Cu sunk below the slab's outer ones, and lies 0.25 eV in rev-vdW-DF2 under its lowest pose without that. Sites under a face weren't sought, so another face's or fragment's may have been missed.", "Cu* on the clean face moves distant atoms of the slab by up to 0.63 Å, so its energy may include a change of the face itself.", "On a rigid slab the saddle has no imaginary mode, so its lowest one is left out of the rates.", "The top, with the layer, moves an atom of the slab by about 1.41 Å, so it doesn't simply lie on the face as that was cut."]}, "run_times": ["a search for a fragment's layers with the learned potential PET-MAD (200 atoms): 8,650 s on 16 vCPUs (AMD EPYC).", "anneals by molecular dynamics, and relaxations with a learned potential, and not DFT (151 atoms): 154 s on one shared H100.", "relaxations with a learned potential, and not DFT (151 atoms): 1 s on one shared H100.", "rev-vdW-DF2 relaxation of a slab in our DFT code, 5 runs (151 atoms): 136 to 674 s each on 16 vCPUs (AMD EPYC, Intel Xeon).", "rev-vdW-DF2 single point on a slab in our DFT code, with a search for lower electronic states, 3 runs (151 to 167 atoms): 60 to 400 s each on 16 vCPUs (AMD EPYC).", "a search for a fragment's poses with the learned potential PET-MAD (104 atoms): 930 s on 16 vCPUs (AMD EPYC).", "a search for a step's saddles with the learned potential PET-MAD, 4 runs (104 to 167 atoms): 848 to 4,938 s each on 16 vCPUs (AMD EPYC, Intel Xeon).", "a search for a fragment's poses among spectators with the learned potential PET-MAD (167 atoms): 4,951 s on 16 vCPUs (Intel Xeon).", "rev-vdW-DF2 search for a saddle and its ends in our DFT code, with the learned potential PET-MAD choosing the steps, 2 runs (167 atoms): 1,082 to 1,374 s each on 32 vCPUs (AMD EPYC).", "r²SCAN+rVV10 single point on a slab in our DFT code, with a search for lower electronic states, 2 runs (151 to 167 atoms): 171 to 179 s each on 16 vCPUs (AMD EPYC).", "optB88-vdW single point on a slab in our DFT code, with a search for lower electronic states, 2 runs (151 to 167 atoms): 71 to 102 s each on 16 vCPUs (AMD EPYC).", "RPBE single point on a slab in our DFT code, with a search for lower electronic states, 2 runs (151 to 167 atoms): 45 to 65 s each on 16 vCPUs (AMD EPYC, Intel Xeon).", "rev-vdW-DF2 force constants of an adsorbate by finite differences in our DFT code, 3 runs (167 atoms): 816 to 1,584 s each on 16 vCPUs (AMD EPYC, Intel Xeon)."]}